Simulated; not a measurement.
{"formula": "RbNa2CeCl6", "space_group": "R3", "property": "orbital make-up of the electronic states", "method": {"name": "r²SCAN+U (U = 1 eV on Ce), with Löwdin's projections of the states", "program": "dft", "known_error": "We haven't tested it with a U on an f shell, and without a U another choice of orbitals often changes a share by 10 to 60% of itself, and typically moves a centre by 0.1 eV, or by 0.3 for an early metal's d and 0.7 for a metal's p."}, "notes": ["The DFT code projects the states on free atoms' orbitals, made orthogonal by Löwdin's method, and our own script averages over energy, so counts and shares are approximate.", "A shell's centre is the mean energy of the middle 80% of its filled states, over all its element's atoms, and its marks are the means around their 10% and 90% points. Its count includes its share of the bonds, so a formally empty shell has one too.", "Energies are from the valence-band top, and states are counted down to −12 eV, or −17 for Rb 4p, Ce 5d and Cl 3p. A shell may have gaps between its marks, so its centre is a mean and needn't be a level. Weight in a distant band can pull a mark far out, and the centre too.", "The U lowers the filled states of the shell that it acts on and raises the empty ones, so these figures depend on its size.", "The shares of the highest filled and the lowest empty state are means over any states that are degenerate with them. Those within 0.3 eV can differ, since a flatter band nearby can outweigh that state.", "The rest of the states lies in shells that aren't named, such as most elements' outer s, or in no orbital, as between the atoms. Most metals' empty p shells aren't projected on, so their neighbours' counts and shares take in part of that weight.", "The d shell of Ce is wide enough to take in part of the neighbours' states, so its weight in the filled states can be too high.", "These states are calculated without spin–orbit coupling, which would split Ce 4f and Rb 4p.", "The remaining notes are on the crystal's structure and ground state.", "In our tests on UO₂, CeO₂ and CeF₃, the gap in r²SCAN+U was about 1 to 3 eV too narrow (against the measured gaps in Chen and Kaltsoyannis, J. Phys. Chem. C 126, 11426, 2022; Lukens et al., Chemical Science, 2023; and Itoh et al., Journal of Luminescence, 2009).", "r²SCAN+U can choose the wrong magnetic order, or give one to a crystal that really has none."], "caution": "The crystal's structure or ground state is in some doubt; see the notes after the results.", "values": {"filled_shells": {"Rb 4p": {"electrons_per_atom": 6.0, "centre_eV": -10.18, "lower_mark_eV": -10.2, "upper_mark_eV": -10.1}, "Ce 5d": {"electrons_per_atom": 1.5, "centre_eV": null, "lower_mark_eV": null, "upper_mark_eV": -2.9}, "Ce 4f": {"electrons_per_atom": 1.2, "centre_eV": -0.22, "lower_mark_eV": -2.4, "upper_mark_eV": 0.0}, "Cl 3p": {"electrons_per_atom": 5.6, "centre_eV": -2.83, "lower_mark_eV": -3.6, "upper_mark_eV": -2.2}}, "shares_within_0.3_eV_of_the_valence_band_top_percent": {"Ce 4f": 100}, "shares_within_0.3_eV_of_the_conduction_band_bottom_percent": {"Ce 4f": 96, "Cl 3p": 3, "the rest": 1}, "shares_of_the_highest_filled_state_percent": {"Ce 4f": 99}, "shares_of_the_lowest_empty_state_percent": {"Ce 4f": 96, "Cl 3p": 2, "the rest": 1}, "other_spins_edge_below_the_valence_band_top_eV": 2.04, "other_spins_edge_above_the_conduction_band_bottom_eV": 0.84, "top_and_bottom_have_opposite_spins": false}, "structure": {"cell": {"a": 7.28, "c": 19.563}, "sites": [["Rb", "3a", 0, 0, 0], ["Na", "3a", 0, 0, 0.2087], ["Na", "3a", 0, 0, 0.7211], ["Ce", "3a", 0, 0, 0.5229], ["Cl", "9b", -0.0033, 0.3222, 0.1244], ["Cl", "9b", 0.0949, 0.7415, 0.2847]], "relaxed_in": "r²SCAN+U (U = 1 eV on Ce)", "starting_structure": "a calculated one from the Alexandria database"}, "ground_state": {"method": "r²SCAN+U", "program": "dft", "energy_above_hull_meV_per_atom": 40, "magnetic_order": "ferromagnetic", "kind_of_order_is_decided_in_this_method": false}, "notes_on_the_results": {"notes": ["Part of Ce 5d lies far down, among the s bands, which pull its lower mark down to −15.0 eV, and can pull its centre too, which comes out at −4.89 eV, so neither is given as a value.", "The highest energy at which Rb 4p holds most of the states is −10.14 eV, and the next band begins 6.10 eV above that.", "The remaining notes are on the crystal's structure and ground state.", "The magnetic order is undecided, since the lowest states are too close to rank with confidence. The spins lie 7.3 Å or more apart and hardly couple, so they would be paramagnetic at all but the lowest temperatures.", "The electrons with a U may settle in several states, and this is the lowest that a search found in this cell."]}, "run_times": {"this_property": ["r²SCAN+U single point with density of states (10 atoms, 4×4×4 k-mesh, 9×9×9 k-mesh for the density of states, spin-polarised): 75 s on 16 vCPUs (Intel Xeon)."]}}